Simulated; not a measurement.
{"formula": "CaSbO3", "space_group": "R3", "property": "surface energy and band edges", "of": {"face": "(1 0 -1 4)", "terminations": ["half a plane of O, with O at 0.35 Å and O at 0.59 Å beneath it as cut", "half a plane of O, with O at 0.29 Å and O at 1.17 Å beneath it as cut"]}, "method": {"name": "r²SCAN on a slab", "program": "dft"}, "notes": ["The cut leaves half of one plane on each side, and a face that ends in a whole plane can have very different values.", "The cut breaks 10.6 Ca–O (2.22 to 2.48 Å) and 6.4 Sb–O (1.98 to 2.28 Å) bonds per nm², for the two new faces together.", "The slab's two sides differ, so its energy and stress are their means, and any pair of numbers is in the order of the terminations.", "The slab is bare and stoichiometric. A learned potential (PET-OMat) chose its cut.", "The values leave out spin–orbit coupling.", "The remaining notes are on the crystal's structure and ground state.", "The gap in r²SCAN is typically 20 to 30% too narrow, by our tests."], "caution": "Some of these results are doubtful; see the notes after them.", "values": {"mean_surface_energy_J_per_m2": null, "ionisation_energy_eV": null, "electron_affinity_eV": null}, "structure": {"cell": {"a": 5.702, "c": 14.846}, "sites": [["Ca", "3a", 0, 0, 0], ["Ca", "3a", 0, 0, 0.2727], ["Sb", "3a", 0, 0, 0.4851], ["Sb", "3a", 0, 0, 0.784], ["O", "9b", 0.0703, 0.7327, 0.5519], ["O", "9b", 0.0801, 0.3774, 0.069]], "relaxed_in": "r²SCAN", "starting_structure": "a calculated one from the Open Quantum Materials Database", "slab": {"atoms": 120, "thickness_A": 17.8, "surface_cell": {"a": 5.7, "b": 16.47, "gamma": 90.0}}}, "ground_state": {"method": "r²SCAN", "program": "dft", "energy_above_hull_meV_per_atom": 136, "magnetic_order": "none"}, "notes_on_the_results": {"notes": ["As cut, the slab has an electric field inside, from a polar cut or from charge that passes between its sides, and it wasn't relaxed. Another termination of this face needn't have one. Such a field tilts a slab's levels, and makes its energy depend on its thickness. So its figures are unreliable, and none is given as a value."], "on_the_method": {"known_error": "None applies, since it gives no value."}}, "run_times": {"this_property": ["The learned potential PET-OMat, first guess at the structure, which DFT may not use (10 atoms): 18 s on 4 vCPUs (Intel Xeon).", "The learned potential PET-OMat, screening and relaxations of candidate slabs, 5 runs (at most 128 atoms): from 68 s (1 face) to 8.5 min (13 faces) on 16 vCPUs, summing to 17 min.", "r²SCAN single point, 21 runs: from 14 s (20 atoms, 72 k-points) to 16 min (120 atoms, 40 k-points, cell with vacuum) on 16 vCPUs, summing to 49 min.", "r²SCAN single point, 6 runs: from 10 s (10 atoms, 80 k-points) to 26 s (30 atoms, 16 k-points, cell with vacuum) on 4 vCPUs (Intel Xeon), summing to 89 s.", "r²SCAN relaxation in a fixed cell, 3 runs (cell with vacuum): from 16 s (30 atoms, 9 k-points, 6 steps) to 43 s (50 atoms, 49 k-points, 10 steps) on 16 vCPUs, summing to 92 s.", "HSE06 single point with band energies (10 atoms, 4×4×4 k-mesh, bands at 1 k-point): 16 s on 16 vCPUs (AMD EPYC).", "r²SCAN single point with band energies (10 atoms, 4×4×4 k-mesh, bands at 1 k-point): 6 s on 4 vCPUs (Intel Xeon).", "HSE06 single point (30 atoms, 16 k-points, cell with vacuum): 80 s on 16 vCPUs (Intel Xeon).", "Together these used 19 vCPU-hours.", "These runs were for 6 cuts of its faces together."]}}